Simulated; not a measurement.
{"formula": "K2CdI2F2", "space_group": "I4/mmm", "property": "spin–orbit splittings at the band edges", "method": {"name": "r²SCAN with spin–orbit coupling", "program": "dft", "known_error": "In our tests on 11 semiconductors with no atom heavier than tellurium, r²SCAN's split-off energies were typically 5% under the measured ones (in Carrier and Wei, arXiv:cond-mat/0403409), while its gaps are usually too narrow, and its spin splittings have had only one test against measurement (Sakano et al., arXiv:1205.3005)."}, "notes": ["The bands, and so the gap, were made self-consistent with spin–orbit coupling, with no atom moved.", "The crystal has an inversion, which with time reversal keeps every level twofold, so no band's spins are split.", "Coordinates of k are in the reciprocal axes of the conventional cell.", "The remaining notes are on the crystal's structure and ground state.", "The gap of a halide in r²SCAN+rVV10 is typically 25 to 35% too narrow, by our tests.", "With spin–orbit coupling a gap in r²SCAN+rVV10 is usually too narrow, so it needn't be nearer the real one than the gap without."], "caution": "The crystal's structure or ground state is in some doubt; see the notes after the results.", "values": {"r²SCAN_gap_without_the_coupling_eV": 3.13, "r²SCAN_gap_with_the_coupling_eV": 2.81, "valence_top_at": "zone-boundary point k = (0, 0, 1)", "conduction_bottom_at": "Γ", "valence_spin_splitting_meV": 0, "valence_spin_splitting_coefficient_α_eV_Å": 0, "conduction_spin_splitting_meV": 0, "conduction_spin_splitting_coefficient_α_eV_Å": 0}, "structure": {"cell": {"a": 4.634, "c": 17.009}, "sites": [["K", "4e", 0, 0, 0.3963], ["Cd", "2a", 0, 0, 0], ["I", "4e", 0, 0, 0.1676], ["F", "4c", 0, 0.5, 0]], "relaxed_in": "r²SCAN+rVV10", "starting_structure": "a calculated one, made by putting other elements into a structure from the Materials Project or the Crystallography Open Database and relaxing it with the learned potential PET-OMat"}, "ground_state": {"method": "r²SCAN+rVV10", "program": "dft", "energy_above_hull_meV_per_atom": 4, "magnetic_order": "none"}, "notes_on_the_results": {"notes": ["Without the coupling, neither edge is a threefold level that lies clear of the other bands, so no split-off energy is given.", "The remaining notes are on the crystal's structure and ground state.", "The crystal's strongest bonds, judged by their lengths, formed layers before its relaxation, and now form a three-dimensional network."]}, "run_times": {"this_property": ["r²SCAN single point, 2 runs (7 atoms): 8 s (75 k-points) and 10 s (243 k-points) on 4 vCPUs (Intel Xeon).", "r²SCAN single point with band energies, 2 runs (7 atoms, 75 k-points): 9 s (bands at 6 k-points) and 10 s (bands at 55 k-points) on 4 vCPUs (Intel Xeon).", "r²SCAN+SOC single point with band energies (7 atoms, 75 k-points, with a search for the band edges over many further k-points): 9 s on 16 vCPUs (Intel Xeon).", "Together these used 4.9 vCPU-minutes."]}}